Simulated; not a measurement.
{"formula": "CsScCl2F2", "space_group": "P4/mmm", "property": "band gap", "method": {"name": "HSE06, without phonons or spin–orbit coupling, but for the values that name the coupling", "program": "dft"}, "structure": {"cell": {"a": 4.061, "c": 8.764}, "sites": [["Cs", "1a", 0, 0, 0], ["Sc", "1d", 0.5, 0.5, 0.5], ["Cl", "2h", 0.5, 0.5, 0.2166], ["F", "2e", 0, 0.5, 0.5]], "relaxed_in": "r²SCAN+rVV10", "starting_structure": "a calculated one, made by putting other elements into a structure from the Materials Project or the Crystallography Open Database and relaxing it with the learned potential PET-OMat"}, "values": {"band_gap_eV": 6.18, "gap_type": "direct", "valence_top_at": "Γ", "conduction_bottom_at": "Γ", "least_direct_gap_eV": 6.18, "band_gap_with_spin_orbit_eV": 6.12}, "ground_state": {"method": "r²SCAN+rVV10", "program": "dft", "energy_above_hull_meV_per_atom": 18, "band_gap_eV": 4.89, "magnetic_order": "none"}, "notes_on_the_results": {"notes": ["The gap with spin–orbit coupling is HSE06's, less the 0.06 eV that the coupling takes from the gap in r²SCAN on this structure."], "on_the_method": {"known_error": "In our tests on 19 halides to which it gave over 6 eV, HSE06 was 2 eV narrower than the measured gap on average."}}, "run_times": {"this_property": ["HSE06 single point with band energies (6 atoms, 75 k-points, bands at 5 k-points): 9 s on 16 vCPUs (Intel Xeon).", "r²SCAN single point, 2 runs (6 atoms): 6 s (64 k-points) and 8 s (294 k-points) on 4 vCPUs (Intel Xeon).", "r²SCAN single point with band energies, 2 runs (6 atoms, 64 k-points): 7 s (bands at 63 k-points) and 11 s (bands at 3 k-points) on 4 vCPUs (Intel Xeon).", "r²SCAN+SOC single point with band energies (6 atoms, 64 k-points, with a search for the band edges over many further k-points): 8 s on 16 vCPUs (Intel Xeon).", "Together these used 6.7 vCPU-minutes.", "Of these, the runs added for a study of the band edges with spin–orbit coupling (methods run: r²SCAN, r²SCAN+SOC) used 4.3 vCPU-minutes.", "A calculation may also rest on runs that weren't added for it."]}}